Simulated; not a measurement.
{"formula": "Mn3Ga2O8", "space_group": "C2/m", "property": "effective masses", "method": {"name": "r²SCAN+U without spin–orbit coupling or phonons, as the bare bands' conductivity masses, averaged over each edge's carriers at 300 K", "program": "The DFT code and BoltzTraP2 26.3.1"}, "notes": ["A carrier's mass is the harmonic mean over directions.", "The distance to the next band is the least at one k-point, among the states within 0.1 eV of the edge.", "The masses are averaged over magnetic domains.", "The moments are held in their order, which a real crystal may have lost at 300 K. Another order, even of nearly the same energy, can halve or double a heavy mass.", "These masses can depend strongly on the U, and with the same U two codes differed by a quarter in one of our tests. Real carriers in such a crystal may hop as small polarons, which are left out.", "The remaining notes are on the crystal's structure and ground state.", "In our tests on oxides, the gap in r²SCAN with a U missed measured ones by 0.5 eV on average, and was about as often too wide as too narrow.", "r²SCAN+U can choose the wrong magnetic order, or give one to a crystal that really has none."], "caution": "Some of these results are doubtful; see the notes after them.", "values": {"electron_mass_mₑ": 4.1, "electron_masses_by_direction_mₑ": {"at 3° from [10−1]": 2.9, "along b": 3.6, "at 29° from [101]": 8.7}, "electron_density_of_states_mass_mₑ": 4.0, "effective_density_of_conduction_states_at_300_K_per_cm3": 2e+20, "distance_to_the_next_conduction_band_of_its_spin_eV": 0.08, "hole_mass_mₑ": 2.8, "hole_masses_by_direction_mₑ": {"at 18° from the normal to the ab plane": 1.2, "at 18° from a": 6.1, "along b": 12}, "hole_density_of_states_mass_mₑ": 3.7, "effective_density_of_valence_states_at_300_K_per_cm3": 1.8e+20, "distance_to_the_next_valence_band_of_its_spin_eV": 0.51}, "structure": {"cell": {"a": 9.516, "b": 5.592, "c": 5.311, "beta": 92.54}, "sites": [["Mn", "2a", 0, 0, 0], ["Mn", "4h", 0, 0.2524, 0.5], ["Ga", "4i", 0.2942, 0, 0.9292], ["O", "4i", 0.0907, 0, 0.325], ["O", "4i", 0.3928, 0, 0.6389], ["O", "8j", 0.1319, 0.2274, 0.882]], "relaxed_in": "r²SCAN+U (U = 1.7 eV on Mn)", "starting_structure": "a calculated one from the Alexandria database"}, "ground_state": {"method": "r²SCAN+U", "program": "dft", "energy_above_hull_meV_per_atom": 12, "magnetic_order": "antiferromagnetic"}, "notes_on_the_results": {"notes": ["The gap of these bands, 1.65 eV, is well under HSE06's, 2.97, but HSE06 can overstate the gaps of such compounds, so either may be the nearer.", "The magnetic cell is twice as large as the crystal's primitive cell. That folds the bands, so the next band can be the same one, brought from another wavevector."], "on_the_method": {"known_error": "We have no test on magnets or on bands as narrow as its electrons', whose masses depend strongly on the functional and the U, and whose real carriers often hop as small polarons."}}, "run_times": {"this_property": ["r²SCAN+U single point with band energies, 5 runs (26 atoms, 144 k-points, spin-polarised): from 38 s (bands at 98 k-points) to 82 s (bands at 320 k-points) on 16 vCPUs (AMD EPYC), summing to 5.7 min.", "BoltzTraP2, band interpolation and Boltzmann transport (26 atoms, 8 bands, 619 irreducible k-points): 9 s on 4 vCPUs (AMD EPYC).", "Together these used 92 vCPU-minutes."]}}